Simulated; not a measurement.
{"formula": "Hg3AsS4Cl", "space_group": "P6_3mc", "property": "relaxed structure and ground state", "method": {"name": "RPBE", "program": "dft", "in_general": "The crystal is relaxed with density functional theory in a plane-wave PAW code, using RPBE, a GGA functional, with spin. DFT starts from a learned potential's guess (PET-MAD or PET-OMat) where that lies near the starting structure, and from the starting structure too where the guess goes far. A few collinear magnetic orders are tried wherever a moment survives, and the relaxation keeps the starting symmetry unless such an order lowers it. All this is at 0 K, for perfectly ordered crystals, without zero-point energy, spin–orbit coupling, a Hubbard U or long-range dispersion forces."}, "values": {"volume_Å3_per_atom": 35.66, "density_g_per_cm3": 4.35, "formation_energy_eV_per_atom": -0.143, "band_gap_eV": 1.93, "least_direct_gap_eV": 1.93, "magnetic_order": "none"}, "structure": {"cell": {"a": 7.623, "c": 12.757}, "sites": [["Hg", "6c", 0.4993, 0.5007, 0], ["As", "2a", 0, 0, -0.0045], ["S", "2b", "1/3", "2/3", 0.0952], ["S", "6c", 0.151, 0.849, 0.4038], ["Cl", "2b", "1/3", "2/3", 0.6454]], "relaxed_in": "RPBE", "starting_structure": "a measured one from the Crystallography Open Database", "before_relaxation": {"space_group": "P6_3mc", "cell": {"a": 7.431, "c": 9.003}, "sites": [["Hg", "6c", 0.4959, 0.5041, 0], ["As", "2a", 0, 0, 0.0227], ["S", "2b", "1/3", "2/3", 0.1387], ["S", "6c", 0.1486, 0.8514, 0.3859], ["Cl", "2b", "1/3", "2/3", 0.7193]]}}, "measured": ["Measured at an unlisted temperature: a = 7.431 Å and c = 9.003 Å (Inorganic Chemistry, 2000; COD 4321633). The relaxed volume is 49.1% larger. In the measured cell, the relaxed fractional coordinates put the farthest atom 0.57 Å from its measured place. One Hg atom's 3 nearest S in the measured crystal lie at a mean of 2.49 Å, and in the relaxed one the same atoms lie at a mean of 2.58 Å. Either the calculation or the measurement may be at fault, since published coordinates are often much less sure than the cell."], "notes_on_the_results": {"notes": ["Relaxed Hg₃AsS₄Cl: space group P6_3mc, 18 atoms in the primitive cell, 35.66 Å³ per atom, 4.35 g/cm³", "Neighbours: Hg has 3 S (1 at 2.51 and 2 at 2.62 Å) and 1 Cl at 2.88 Å [HgS₃Cl, with angles of 90, 105, 111 and 124°]. As has 3 S at 2.31 Å [AsS₃ trigonal pyramid]. S1 has 3 Hg at 2.51 Å. S2 has 1 As at 2.31 Å and 2 Hg at 2.62 Å. Cl has 3 Hg at 2.88 Å. The shortest Hg–Hg distance is 3.80 Å.", "The strongest bonds, judged by their lengths, form layers, and the shortest contact between those is S–S at 4.61 Å.", "DFT ends in this structure from a learned potential's guess, which lay near the starting structure.", "Formation energy: −0.143 eV per atom, from fcc Hg (space group Fm-3m, not its usual form), grey As (space group R-3m), orthorhombic S₈ (space group Fddd) and Cl₂ molecules.", "Magnetism: no moments survive from a start with parallel spins.", "Band gap (RPBE): 1.93 eV, direct, at Γ."]}, "run_times": {"this_calculation": ["The learned potential PET-MAD, first guess at the structure, which DFT may not use (18 atoms): 10 s on 4 vCPUs (AMD EPYC).", "RPBE single point (18 atoms, 3×3×3 k-mesh, spin-polarised): 15 s on 4 vCPUs (AMD EPYC).", "RPBE relaxation, 2 runs (18 atoms): 14 s (18 k-points, 2 steps) and 36 s (3×3×3 k-mesh, 13 steps) on 4 vCPUs (AMD EPYC).", "RPBE relaxation (18 atoms, 75 k-points, 2 steps): 24 s on 16 vCPUs (Intel Xeon).", "RPBE single point with band energies, 2 runs (18 atoms, 18 k-points): 12 s (bands at 3 k-points) and 30 s (bands at 21 k-points) on 4 vCPUs (AMD EPYC).", "Together these used 14 vCPU-minutes."]}}